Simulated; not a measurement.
{"formula": "Ca2BiO2(AsO4)", "space_group": "Cmc2_1", "property": "point defect", "of": {"defect": "Pb on Bi's site"}, "method": {"name": "HSE06 supercell at one k-point, with the atoms held where r²SCAN left them after a search in PBEsol, and corrected for its size", "program": "VASP 6.6.1, with our DFT code for the band gap and the permittivities, and pydefect 0.10.1 for the correction", "known_error": "Only two deep acceptors' levels were checked, which were 0.06 and 0.13 eV deeper than measured; it binds localised holes less deeply than our study in r²SCAN, by up to 2 eV in the widest gaps."}, "notes": ["Charges from +1 to −1 were calculated, in a supercell of 80 atoms whose images lie 10.5 Å apart. There, at one mean-value k-point, away from Γ, VASP relaxed nine defect structures with PBEsol, and then, with r²SCAN, the best at each charge that the defect held. A relaxation stops, often at its first step in the second functional, once it is predicted to gain under 4 meV more in the first or 8 meV in the second, and that gain is counted. One that runs out of steps may have up to 50 meV left. The size correction (after Kumagai and Oba) uses a static permittivity of 9.8 to 14.9 by axis.", "Spin–orbit coupling is left out, and could move a level in the 6p shell of Pb by half an eV or more, though hardly one in its 6s shell.", "Only the nearest neighbours are listed, so longer bonds may be left out.", "The remaining notes are on the crystal's structure and ground state.", "With spin–orbit coupling a gap in r²SCAN is usually too narrow, so it needn't be nearer the real one than the gap without."], "caution": "Some of these results are doubtful; see the notes after them.", "structure": {"cell": {"a": 8.872, "b": 11.927, "c": 5.553}, "sites": [["Ca", "8b", 0.1973, 0.1061, 0], ["Bi", "4a", 0, 0.4099, 0.0096], ["As", "4a", 0, 0.1821, 0.4561], ["O", "4a", 0, 0.0522, 0.3276], ["O", "4a", 0, 0.1823, 0.7599], ["O", "8b", 0.1523, 0.4977, 0.7498], ["O", "8b", 0.1566, 0.2447, 0.344]], "relaxed_in": "r²SCAN", "starting_structure": "a measured one from the Crystallography Open Database"}, "values": {"host_band_gap_eV": 4.53, "stable_charges": [1, 0, -1], "transition_levels": [{"charges": "+1/0", "above_valence_band_eV": 1.0, "below_conduction_band_eV": 3.53}, {"charges": "0/-1", "above_valence_band_eV": 1.33, "below_conduction_band_eV": 3.2}]}, "ground_state": {"method": "r²SCAN", "program": "our DFT code", "energy_above_hull_meV_per_atom": 0, "magnetic_order": "none"}, "notes_on_the_results": {"notes": ["VASP then ran HSE06 on four of the defect's structures and on the perfect cell, with the atoms held. Those are the states that were stable in r²SCAN or might become so, and the hybrid hasn't tested any other charge. The valence-band top is the perfect cell's highest level, moved by r²SCAN's step from its k-point to the true top, and the gap of 4.5 eV is HSE06's by our DFT code. These values leave out spin–orbit coupling, which narrows the ground state's gap by 0.35 eV.", "As the Fermi level rises through the gap, the defect's charge goes from +1 to 0, then −1. (+1/0) lies 1.00 eV above the valence-band top and 3.53 eV below the conduction-band bottom. (0/−1) lies 1.33 eV above the valence-band top and 3.20 eV below the conduction-band bottom.", "Counting from the valence-band top, the study from r²SCAN's energies, in the same gap, has (+1/0) unsettled at 0.62 eV; (0/−1) at 1.70 eV. That study's energy at a charge of 0 isn't plain r²SCAN's, whose self-interaction tends to spread a carrier. The trapped hole's energy is taken from its orbital, as calculated in the same structure without that carrier.", "At a charge of −1, it has 4 O at 2.33 to 2.37 Å, where Bi had 4 O at 2.20 to 2.24 Å. At a charge of 0, with one unpaired electron and 88% of the atoms' spin on one Pb and four O, it has 4 O at 2.22 to 2.25 Å, where Bi had 4 O at 2.20 to 2.24 Å. At a charge of +1, it has 5 O at 2.13 to 2.37 Å, where Bi had 4 O at 2.20 to 2.24 Å.", "With self-interaction taken out, the study in r²SCAN traps a hole 1.70 eV from the valence-band top, at a charge of 0. Methods can differ by half an eV or more on such a carrier, even on one structure.", "In the study in r²SCAN, the last hole at a charge of +1 is bound hardly more deeply, if at all, than one that traps itself in the perfect crystal, which gains 0.53 eV with its self-interaction avoided. So it may belong or pass to the host, and that charge may not be stable. In such a compound of Bi, HSE06's gap may be too wide as well as too narrow, and the levels' depths err with it.", "The remaining notes are on the crystal's structure and ground state.", "Without spin–orbit coupling, a wide gap in r²SCAN of an oxide of Bi is typically within about 10% of the measured edge of absorption."]}, "run_times": {"this_property": ["Our DFT code, r²SCAN single point (20 atoms, 36 k-points): 14 s on 4 vCPUs (AMD EPYC).", "Our DFT code, HSE06 single point with band energies (20 atoms, 36 k-points, bands at 2 k-points): 82 s on 16 vCPUs (AMD EPYC).", "Our DFT code, r²SCAN single point with band energies (20 atoms, 64 k-points, bands at 4 k-points): 23 s on 4 vCPUs (AMD EPYC).", "Our DFT code, r²SCAN DFPT Γ-point phonons, permittivity and Born charges with their ground state (20 atoms, 36 k-points, further k-points of its own for the field's response): 98 s on 4 vCPUs (AMD EPYC 9R45).", "pydefect, finite-size charge corrections, 17 runs: 2 to 5 s each on 4 vCPUs, summing to 49 s.", "Its runs, timed or not, include those on the perfect crystal, and the semilocal search for the defect's structures."]}}